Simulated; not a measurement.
{"film": "amorphous Al–Sn–Zn oxide (Al:Sn:Zn = 1:2:4)", "defect": "one added H", "series": "Added H atoms in amorphous Al–Sn–Zn oxide (Al:Sn:Zn = 1:2:4), from site to site", "method": "Plane-wave PAW DFT in our DFT code, at the one k-point (¼, ¼, ¼) and at the film's own fixed lattice. r²SCAN found the structures, with the middle of a smooth cutoff at 330 eV in the searches and then at 540 eV. HSE06, DD-PBE0 and HISS are single points at those structures, at 510 eV. DD-PBE0 has 1/ε∞ = 0.287 of exact exchange, by the film's calculated ε∞, and HISS is a double range-separated hybrid. An even number of electrons was relaxed without spin, and then tested for a lower magnetic state in r²SCAN, but in the hybrids only at saddles with a narrow gap. \"HSE06, relaxed\" is no single point, but has each structure converged again in HSE06. At each charge DFT relaxed starting structures about the site, and for a full shell that stayed there a learned potential proposed more. The lowest form at the site was taken, which needn't be the lowest in the cell. Where hops were searched, it then settled, step by step, into any lower minimum that it reaches with its electrons kept, either over less than 0.2 eV or, if that minimum is no hop away, by a way no higher than its lowest hop. Values are for the settled form unless they say otherwise. H was searched throughout one sphere, of radius 3.5 Å about an O, so its forms lie at different places. At +1 it's a hydroxyl. At −1 it was searched as H⁻ on metal, and separately as a hydroxyl beside two electrons that metals trap within 4.2 Å of the H, and a level takes the lower of those in each method unless it says otherwise. That second search mostly began by drawing two metals together as the O between them made way, or by making room for a lone pair on any Sn, Sb or Ge. It had no learned potential, hops or settling, so how fast its form arises is unknown, and charge 0 wasn't started from it. A hop moves an O or H by over 1.5 Å to another site, or changes what an H is bonded to. It keeps any trapped electrons at every minimum and saddle on its way, and in r²SCAN has a barrier back of at least 0.15 eV. Its barrier is r²SCAN's highest saddle over the start, with no zero-point energy or correction for images. Where it has several, those within 0.1 eV of that one were tested too, and some lower ones, as where its prefactor is large. Its rate adds the waiting time over any of them that lengthens the wait by a quarter or more in some method. An untested one may still be the slowest. A rate is along that one way, and counts no time in any minimum but the start. A hop's end may fall further. A single hop may be undone, so these aren't the activation energies of diffusion. Climbing-image nudged elastic bands (NEBs) ran towards the likeliest neighbouring minima. A saddle was sought at each hump, and any that converged was relaxed down both sides, until saddles, or NEBs with no hump, joined the two ends, or a few rounds had run. The lowest hops found are given, with each sort of end in turn. Rates are from harmonic transition-state theory with quantum modes and no thermal expansion, times Skodje and Truhlar's tunnelling factor for a parabolic barrier. A prefactor is one saddle's rate divided by exp(−barrier/kT), so it includes the zero-point energy, which the barrier leaves out. Every method's rate has r²SCAN's prefactor, in which any other mode within 15 cm⁻¹ of zero counts as 15. The modes are the whole cell's, at the lower cutoff. Structures and charges are r²SCAN's. A metal counts as bonded to O and to H within 2.35 and 2.2 Å for Al, 2.6 and 2.35 Å for Sn and 2.5 and 2.25 Å for Zn. A bond to O is broken or made if it passes that by 0.15 Å on both sides. Coordinates are in Å from the O, the vacant site, the H or the middle of two H.", "film's_making": "The film is modelled by 6 cubic and periodic cells of 165 atoms, with no surface and no hydrogen of their own. They're fully oxidised (Al at +3, Sn at +4, Zn at +2), so no cation dopes them, and they have no carriers. A learned potential cooled each from a melt, at 30 K/ps from 1,900 to 700 K, at no pressure. Its cations began mixed at random, and cells so small can't show whether they would separate. r²SCAN relaxed the cells to zero pressure, though a cube keeps a shear stress, mostly of 1 to 2 GPa, and aged them: it put a vacancy (neutral, and +2) or a proton at each O, or a hydride beside each metal atom, relaxed, undid that and relaxed again, and kept forms that were over 0.04 eV lower with no O–O or metal–metal bond. A wider search can still find lower ones. A sputtered or ALD film isn't made so, and its structure may differ.", "known_errors": "A random sample of defects was repeated, across some tens of amorphous oxides of In or Sn with various other cations. At the same structures, 55 r²SCAN barriers differed in VASP by 0.04 eV (root mean square; 5% of their mean). Against the RPA at the same structures, 227 barriers differed by 14% of their mean in r²SCAN, 8% in HSE06, 7% in DD-PBE0 and 18% in HISS (root mean squares). On average r²SCAN's were 7% lower, and HISS's 7% higher. The following tests are of the same methods in amorphous In–Ga–Zn oxides, and not in this film. At 34 sites r²SCAN's search was repeated with twice the effort and another seed. Of their 50 lowest barriers, 37 stayed within 0.05 eV. The rest moved by a median of 24%, and three several-fold, mostly as the defect began in another form. At the full cutoff and with opposite finite differences, 12 hops' r²SCAN prefactors moved by 0.08 of a decade (root mean square; 20%), but the harmonic approximation itself wasn't tested. Converged again in cells eight times as large, in r²SCAN at the lower cutoff, 61 barriers moved by 0.10 eV (root mean square; 12% of their mean), and most where the defect rearranges the film widely. Nine more had saddles whose filled level lay over r²SCAN's conduction edge or within 0.3 eV of it, and at least four of those ionised. Even with their electrons kept at the defect, the nine fell by 25% on average (17% in HSE06 at those structures), and two by over 75%. ", "lab_check": "Nothing that this method gives for defects in this film has been checked against measurements. Against six measured amorphous oxides with Sn or Mg, HSE06's gaps were on average 31% too narrow, and HISS's and DD-PBE0's 12 and 15% off (root mean squares). What follows is of the same method in oxides of In, Ga and Zn alone. We found no measurement of single hops in a film, or of H⁻'s, so only H⁺'s long-range diffusion was tested. For H⁺ in crystalline In₂O₃, HSE06's diffusivity at 450 °C was 6 times the measured one, within our bar of 30 times, but its activation energy was 44% (0.21 eV) too high, which misses our bar of 25%. In amorphous InGaZnO₄, HSE06's diffusivity (a geometric mean of eight cells) was off from four measured ones by a factor of 12 (from the logarithms' root mean square), within the bar of 30, being about 12 times too low at 100 °C and 19 times too high at 400. Its activation energy was 54% (0.44 eV) over the slope through those four, which misses the bar of 25%, and the other methods' were 46 to 68% over. The search was widened after the first comparison, in which HSE06 had a factor of 14 and 61%. The four are from one study, by way of a later paper's figure, of films rich in H whose ratio we took to be 1:1:1, and don't lie on one line: deuterium's slope up to 200 °C is 0.89 eV, and H's from 300 °C is 1.29. In crystalline ZnO, where we set no bar as measured slopes disagree, HSE06's diffusivity at 300 °C was about 85 times two measured ones, which traps may lower. Models of films' anneals and transistors' drift that were built on like calculations have missed their tests against measurements.", "cell": {"atoms": "Al10 Sn20 Zn40 O95", "side_Å": 12.73, "film's_density_g/cm³": 5.56}, "site": "cell 2, site 161, an O that was chosen at random, apart from its cell's others", "charges": [{"charge": "+1", "start": {"hydrogen_is": "a hydroxyl", "hydrogen": [{"nearest_O_Å": 1.002, "next_O_Å": 1.59, "between_those_O_Å": 2.57, "nearest_O's_metals": "Zn at 2.02 Å (4 O), Zn at 2.07 Å (4 O), Zn at 2.11 Å (4 O)", "Bader_charge_e": 0.62}]}, "search": "28 relaxations at neighbouring places, 62 NEBs and 69 saddles", "hops": [{"hop": "the proton moves to another O", "saddles_on_the_way": 4, "H_moves_Å": [3.86], "film's_change": {"furthest_move": "Zn by 2.14 Å", "move_over_0.5_Å": "5 Zn and 2 O", "bonds_broken": "6 Zn–O", "bonds_made": "7 Zn–O"}, "saddle": {"its_unstable_mode_moves_most": "H", "hydrogen": [{"nearest_O_Å": 1.214, "next_O_Å": 1.22, "between_those_O_Å": 2.39, "nearest_O's_metals": "Zn at 1.95 Å (5 O), Sn at 2.10 Å (6 O), Zn at 2.21 Å (4 O)", "Bader_charge_e": 0.59}], "atoms_within_3.5_Å_of_the_moving_H_xyz": "H 0.00 0.00 0.00; O 0.59 0.82 -0.68; O -0.54 -1.05 0.30; Zn 0.39 -1.24 -1.44; Zn -2.21 -0.10 -0.20; Zn 0.12 1.28 1.86; O -1.52 1.48 0.87; O -1.28 -0.32 -2.25; Zn 0.29 -1.80 1.91; Zn 2.37 1.27 -0.03; Sn -0.43 1.56 -2.36; O 1.04 -0.21 2.68; O 1.39 2.68 1.29; O 3.33 -0.47 -0.80", "imaginary_wavenumber_cm⁻¹": 889}, "end": {"hydrogen_is": "a hydroxyl", "hydrogen": [{"nearest_O_Å": 0.994, "next_O_Å": 1.61, "between_those_O_Å": 2.6, "nearest_O's_metals": "Zn at 2.02 Å (5 O), Sn at 2.13 Å (6 O), Zn at 2.19 Å (4 O)", "Bader_charge_e": 0.6}]}, "end_over_the_start_eV": {"r²SCAN": 0.74, "HSE06": 0.75, "DD-PBE0": 0.75, "HISS": 0.79, "HSE06, relaxed": 0.74}, "barrier_eV": {"r²SCAN": 1.14, "HSE06": 1.16, "DD-PBE0": 1.18, "HISS": 1.29, "HSE06, relaxed": 1.16}, "barrier's_range_across_methods": {"eV": 0.15, "percent_of_their_mean": 13}, "repeats": [{"method": "r²SCAN in VASP 6.6.1, with its usual PAW potentials (Al, Sn_d, Zn, O and H), at 600 eV and at the same k-point and structures. Where a filled level lies within 0.5 eV of the conduction edge, the lower of a singlet and a triplet is taken. A charged cell's PBEsol start warns of BRMIX, as it begins from neutral atoms.", "barrier_eV": 1.16}], "zero-point_change_eV": -0.1, "other_saddles_that_slow_it": [{"over_r²SCAN's_highest_eV": {"r²SCAN": -0.2, "HSE06": -0.21, "DD-PBE0": -0.24, "HISS": -0.3}, "imaginary_wavenumber_cm⁻¹": 98, "zero-point_change_eV": 0.01, "prefactor_THz": {"100 °C": 19.0, "250 °C": 24.0, "400 °C": 27.0}}], "rates": {"100 °C": {"prefactor_THz": 1300.0, "log10_of_the_rate_per_second": {"r²SCAN": -0.3, "HSE06": -0.6, "DD-PBE0": -0.8, "HISS": -2.3, "HSE06, relaxed": -0.6}, "range_in_decades": 2.0, "H's_rate_over_D's": 3.6}, "250 °C": {"prefactor_THz": 470.0, "log10_of_the_rate_per_second": {"r²SCAN": 3.6, "HSE06": 3.4, "DD-PBE0": 3.3, "HISS": 2.2, "HSE06, relaxed": 3.4}, "range_in_decades": 1.4, "H's_rate_over_D's": 2.3}, "400 °C": {"prefactor_THz": 280.0, "log10_of_the_rate_per_second": {"r²SCAN": 5.8, "HSE06": 5.7, "DD-PBE0": 5.6, "HISS": 4.8, "HSE06, relaxed": 5.7}, "range_in_decades": 1.0, "H's_rate_over_D's": 1.8}}, "notes": ["Its rates, and H's over D's (in r²SCAN), count the other saddle given too, while the barrier and the prefactor beside them are those of r²SCAN's highest alone. A height over it is from single points at both saddles, as the search left them, with spin tested only at a narrow gap. Relaxed HSE06 takes HSE06's."]}, {"hop": "the proton moves to another O", "saddles_on_the_way": 2, "H_moves_Å": [3.22], "film's_change": {"furthest_move": "Zn by 1.82 Å", "move_over_0.5_Å": "4 Zn", "bonds_broken": "5 Zn–O", "bonds_made": "6 Zn–O"}, "saddle": {"its_unstable_mode_moves_most": "H", "hydrogen": [{"nearest_O_Å": 1.19, "next_O_Å": 1.23, "between_those_O_Å": 2.35, "nearest_O's_metals": "Al at 1.69 Å (4 O), Zn at 1.96 Å (4 O)", "Bader_charge_e": 0.6}], "atoms_within_3.5_Å_of_the_moving_H_xyz": "H 0.00 0.00 0.00; O 0.75 -0.39 0.84; O -1.05 0.53 -0.36; Zn -0.60 0.73 1.71; Zn -1.96 -1.15 -0.02; Zn -0.39 1.49 -1.88; Al 2.10 -1.28 0.36; O -1.87 -0.64 2.10; O 0.65 0.39 -3.06; O -1.32 -2.75 -0.91; O 0.08 2.43 2.06; O 1.82 -2.53 -0.85; O 3.26 -0.26 -0.54; O 2.40 2.10 -1.44", "imaginary_wavenumber_cm⁻¹": 706}, "end": {"hydrogen_is": "a hydroxyl", "hydrogen": [{"nearest_O_Å": 0.968, "next_O_Å": 2.27, "between_those_O_Å": 2.72, "nearest_O's_metals": "Al at 1.75 Å (4 O), Zn at 2.03 Å (4 O)", "Bader_charge_e": 0.57}]}, "end_over_the_start_eV": {"r²SCAN": 0.82, "HSE06": 0.89, "DD-PBE0": 0.9, "HISS": 0.95, "HSE06, relaxed": 0.89}, "barrier_eV": {"r²SCAN": 1.31, "HSE06": 1.34, "DD-PBE0": 1.36, "HISS": 1.44, "HSE06, relaxed": 1.34}, "barrier's_range_across_methods": {"eV": 0.13, "percent_of_their_mean": 10}, "zero-point_change_eV": -0.11, "rates": {"100 °C": {"prefactor_THz": 1800.0, "log10_of_the_rate_per_second": {"r²SCAN": -2.4, "HSE06": -2.9, "DD-PBE0": -3.1, "HISS": -4.2, "HSE06, relaxed": -2.8}, "range_in_decades": 1.8, "H's_rate_over_D's": 3.5}, "250 °C": {"prefactor_THz": 670.0, "log10_of_the_rate_per_second": {"r²SCAN": 2.2, "HSE06": 1.9, "DD-PBE0": 1.7, "HISS": 0.9, "HSE06, relaxed": 2.0}, "range_in_decades": 1.3, "H's_rate_over_D's": 2.4}, "400 °C": {"prefactor_THz": 410.0, "log10_of_the_rate_per_second": {"r²SCAN": 4.8, "HSE06": 4.6, "DD-PBE0": 4.4, "HISS": 3.8, "HSE06, relaxed": 4.6}, "range_in_decades": 1.0, "H's_rate_over_D's": 2.0}}}, {"hop": "the proton moves to another O", "saddles_on_the_way": 5, "H_moves_Å": [3.45], "film's_change": {"furthest_move": "Zn by 0.67 Å", "move_over_0.5_Å": "3 Zn and 1 O", "bonds_broken": "3 Zn–O", "bonds_made": "3 Zn–O"}, "saddle": {"its_unstable_mode_moves_most": "H", "hydrogen": [{"nearest_O_Å": 1.232, "next_O_Å": 1.26, "between_those_O_Å": 2.48, "nearest_O's_metals": "Zn at 1.97 Å (5 O), Sn at 2.08 Å (6 O)", "Bader_charge_e": 0.6}], "atoms_within_3.5_Å_of_the_moving_H_xyz": "H 0.00 0.00 0.00; O 1.03 -0.09 -0.67; O -0.96 -0.08 0.81; Zn 0.74 -0.80 1.82; Sn -1.27 1.48 -1.61; O 0.21 2.47 -0.67; O -2.18 -0.34 -1.76; Sn 2.28 1.58 -0.68; Zn 1.18 -0.32 -2.63; O 1.16 0.86 2.73; Sn -2.28 1.39 1.61; Zn -2.96 -1.02 -0.17; O -2.65 2.05 -0.29; O 2.47 -1.63 1.61; O -0.53 0.42 -3.35", "imaginary_wavenumber_cm⁻¹": 1160}, "end": {"hydrogen_is": "a hydroxyl", "hydrogen": [{"nearest_O_Å": 0.976, "next_O_Å": 1.86, "between_those_O_Å": 2.78, "nearest_O's_metals": "Zn at 2.06 Å (4 O), Sn at 2.17 Å (6 O), Zn at 2.39 Å (5 O)", "Bader_charge_e": 0.58}]}, "end_over_the_start_eV": {"r²SCAN": 0.99, "HSE06": 1.0, "DD-PBE0": 0.98, "HISS": 0.95, "HSE06, relaxed": 1.0}, "barrier_eV": {"r²SCAN": 1.56, "HSE06": 1.65, "DD-PBE0": 1.69, "HISS": 1.78, "HSE06, relaxed": 1.66}, "barrier's_range_across_methods": {"eV": 0.22, "percent_of_their_mean": 13}, "zero-point_change_eV": -0.16, "rates": {"100 °C": {"prefactor_THz": 7900.0, "log10_of_the_rate_per_second": {"r²SCAN": -5.1, "HSE06": -6.4, "DD-PBE0": -6.9, "HISS": -8.1, "HSE06, relaxed": -6.5}, "range_in_decades": 3.0, "H's_rate_over_D's": 6.1}, "250 °C": {"prefactor_THz": 1600.0, "log10_of_the_rate_per_second": {"r²SCAN": 0.2, "HSE06": -0.7, "DD-PBE0": -1.1, "HISS": -1.9, "HSE06, relaxed": -0.8}, "range_in_decades": 2.1, "H's_rate_over_D's": 3.2}, "400 °C": {"prefactor_THz": 740.0, "log10_of_the_rate_per_second": {"r²SCAN": 3.2, "HSE06": 2.5, "DD-PBE0": 2.2, "HISS": 1.6, "HSE06, relaxed": 2.5}, "range_in_decades": 1.7, "H's_rate_over_D's": 2.4}}}]}, {"charge": "−1", "start": {"hydrogen_is": "H on metal", "hydrogen": [{"nearest_O_Å": 2.276, "its_metals": "Sn at 1.71 Å (5 O)", "Bader_charge_e": -0.34}]}, "search": "22 relaxations at neighbouring places, 17 NEBs and 23 saddles, after pooling with another search in this cell", "hops": [{"hop": "from H on metal to a hydroxyl", "saddles_on_the_way": 1, "H_moves_Å": [1.33], "film's_change": {"furthest_move": "Zn by 0.66 Å", "move_over_0.5_Å": "1 Zn, 1 Sn and 1 O", "bonds_broken": "2 Sn–O and 4 Zn–O", "bonds_made": "2 Zn–O"}, "saddle": {"its_unstable_mode_moves_most": "H", "hydrogen": [{"nearest_O_Å": 1.514, "its_metals": "Sn at 1.78 Å (3 O)", "Bader_charge_e": -0.02}], "atoms_within_3.5_Å_of_the_moving_H_xyz": "H 0.00 0.00 0.00; O 0.93 -0.75 0.93; Sn -1.09 1.19 -0.74; Zn 2.28 0.62 0.31; O -0.08 -2.15 -1.58; Sn 1.49 -2.31 -0.29; O 2.47 -0.70 -1.17; O -2.79 0.50 0.00; O 1.60 2.30 -0.51; Zn 0.47 -0.91 2.74; O -1.14 2.93 0.33; O -0.48 2.21 -2.39; Zn 1.80 1.80 -2.39", "imaginary_wavenumber_cm⁻¹": 382}, "end": {"hydrogen_is": "a hydroxyl", "hydrogen": [{"nearest_O_Å": 1.002, "next_O_Å": 2.77, "between_those_O_Å": 3.08, "nearest_O's_metals": "Zn at 1.92 Å (4 O), Sn at 2.15 Å (6 O), Zn at 2.17 Å (4 O)", "Bader_charge_e": 0.49}], "trapped_electrons": {"of_the_highest_filled_level": "Sn with 3 O has 25% (and gains 0.96 e)"}}, "end_over_the_start_eV": {"r²SCAN": -0.16, "HSE06": -0.26, "DD-PBE0": -0.25, "HISS": -0.26, "HSE06, relaxed": -0.25}, "barrier_eV": {"r²SCAN": 0.34, "HSE06": 0.3, "DD-PBE0": 0.31, "HISS": 0.29, "HSE06, relaxed": 0.31}, "barrier's_range_across_methods": {"eV": 0.05, "percent_of_their_mean": 17}, "repeats": [{"method": "r²SCAN in VASP 6.6.1, with its usual PAW potentials (Al, Sn_d, Zn, O and H), at 600 eV and at the same k-point and structures. Where a filled level lies within 0.5 eV of the conduction edge, the lower of a singlet and a triplet is taken. A charged cell's PBEsol start warns of BRMIX, as it begins from neutral atoms.", "barrier_eV": 0.38}], "zero-point_change_eV": 0.0, "rates": {"100 °C": {"prefactor_THz": 7.1, "log10_of_the_rate_per_second": {"r²SCAN": 8.2, "HSE06": 8.8, "DD-PBE0": 8.6, "HISS": 9.0, "HSE06, relaxed": 8.7}, "range_in_decades": 0.7, "H's_rate_over_D's": 1.7}, "250 °C": {"prefactor_THz": 6.0, "log10_of_the_rate_per_second": {"r²SCAN": 9.5, "HSE06": 9.9, "DD-PBE0": 9.8, "HISS": 10.0, "HSE06, relaxed": 9.8}, "range_in_decades": 0.5, "H's_rate_over_D's": 1.5}, "400 °C": {"prefactor_THz": 5.4, "log10_of_the_rate_per_second": {"r²SCAN": 10.2, "HSE06": 10.5, "DD-PBE0": 10.4, "HISS": 10.6, "HSE06, relaxed": 10.4}, "range_in_decades": 0.4, "H's_rate_over_D's": 1.3}}}, {"hop": "H moves among the metals", "saddles_on_the_way": 1, "H_moves_Å": [2.57], "film's_change": {"furthest_move": "Sn by 1.11 Å", "move_over_0.5_Å": "1 Sn, 2 Zn and 4 O", "bonds_broken": "2 Sn–O and 5 Zn–O", "bonds_made": "1 Sn–O and 2 Zn–O"}, "saddle": {"its_unstable_mode_moves_most": "H", "hydrogen": [{"nearest_O_Å": 2.154, "its_metals": "Sn at 1.72 Å (4 O)", "Bader_charge_e": -0.31}], "atoms_within_3.5_Å_of_the_moving_H_xyz": "H 0.00 0.00 0.00; Sn -0.53 0.65 -1.50; O 1.47 -1.58 -0.06; Zn 0.89 -1.66 1.70; O -2.27 -0.22 -1.23; O 1.70 1.42 -1.50; Zn 2.65 -0.15 -0.62; O -0.88 2.51 -0.79; O 0.76 -0.12 2.78; Zn 0.48 1.76 2.39; Zn -1.93 2.35 0.81; O 1.58 2.78 1.18", "imaginary_wavenumber_cm⁻¹": 139}, "end": {"hydrogen_is": "H on metal", "hydrogen": [{"nearest_O_Å": 2.501, "its_metals": "Zn at 1.86 Å (3 O), Sn at 1.88 Å (5 O)", "Bader_charge_e": -0.46}]}, "end_over_the_start_eV": {"r²SCAN": 0.56, "HSE06": 0.67, "DD-PBE0": 0.71, "HISS": 0.82}, "barrier_eV": {"r²SCAN": 0.77, "HSE06": 0.75, "DD-PBE0": 0.74, "HSE06, relaxed": 0.76}, "barrier's_range_across_methods": {"eV": 0.08, "percent_of_their_mean": 11}, "zero-point_change_eV": 0.03, "rates": {"100 °C": {"prefactor_THz": 0.74, "log10_of_the_rate_per_second": {"r²SCAN": 1.5, "HSE06": 1.8, "DD-PBE0": 1.9, "HISS": 2.6, "HSE06, relaxed": 1.5}, "range_in_decades": 1.1, "H's_rate_over_D's": 1.2}, "250 °C": {"prefactor_THz": 0.84, "log10_of_the_rate_per_second": {"r²SCAN": 4.5, "HSE06": 4.7, "DD-PBE0": 4.8, "HISS": 5.3, "HSE06, relaxed": 4.6}, "range_in_decades": 0.8, "H's_rate_over_D's": 1.2}, "400 °C": {"prefactor_THz": 0.87, "log10_of_the_rate_per_second": {"r²SCAN": 6.2, "HSE06": 6.4, "DD-PBE0": 6.4, "HISS": 6.8, "HSE06, relaxed": 6.2}, "range_in_decades": 0.6, "H's_rate_over_D's": 1.1}}, "notes": ["In DD-PBE0 and HISS there is little or no barrier back, so the end wouldn't last."]}, {"hop": "H moves among the metals", "saddles_on_the_way": 1, "H_moves_Å": [3.12], "film's_change": {"furthest_move": "O by 0.80 Å", "move_over_0.5_Å": "2 O and 1 Zn", "bonds_broken": "4 Zn–O", "bonds_made": "1 Sn–O"}, "saddle": {"its_unstable_mode_moves_most": "H", "hydrogen": [{"nearest_O_Å": 2.401, "its_metals": "Zn at 1.65 Å (4 O), Zn at 1.82 Å (3 O)", "Bader_charge_e": -0.42}], "atoms_within_3.5_Å_of_the_moving_H_xyz": "H 0.00 0.00 0.00; Zn 0.77 1.15 -0.90; Zn 0.77 0.21 1.63; O 1.29 -1.97 -0.48; O -0.12 -1.42 2.05; O -1.28 1.79 -1.20; O 0.91 2.11 1.02; Zn -0.19 -1.93 -1.82; Sn -2.65 0.83 -0.10; O 0.16 -0.21 -2.80; O -1.28 -2.76 -0.38; O -2.52 -0.38 -1.84; Sn 0.32 -3.07 0.90; O -2.20 2.23 1.40; O 2.41 1.91 -1.62", "imaginary_wavenumber_cm⁻¹": 100}, "end": {"hydrogen_is": "H on metal", "hydrogen": [{"nearest_O_Å": 2.372, "its_metals": "Zn at 1.67 Å (3 O), Zn at 1.69 Å (3 O)", "Bader_charge_e": -0.4}]}, "end_over_the_start_eV": {"r²SCAN": 0.72, "HSE06": 0.8, "DD-PBE0": 0.83, "HISS": 0.94, "HSE06, relaxed": 0.81}, "barrier_eV": {"r²SCAN": 1.08, "HSE06": 1.2, "DD-PBE0": 1.24, "HISS": 1.37, "HSE06, relaxed": 1.22}, "barrier's_range_across_methods": {"eV": 0.29, "percent_of_their_mean": 23}, "zero-point_change_eV": -0.03, "rates": {"100 °C": {"prefactor_THz": 4.6, "log10_of_the_rate_per_second": {"r²SCAN": -1.9, "HSE06": -3.6, "DD-PBE0": -4.1, "HISS": -5.8, "HSE06, relaxed": -3.8}, "range_in_decades": 3.9, "H's_rate_over_D's": 1.2}, "250 °C": {"prefactor_THz": 3.6, "log10_of_the_rate_per_second": {"r²SCAN": 2.1, "HSE06": 1.0, "DD-PBE0": 0.6, "HISS": -0.6, "HSE06, relaxed": 0.8}, "range_in_decades": 2.8, "H's_rate_over_D's": 1.2}, "400 °C": {"prefactor_THz": 3.2, "log10_of_the_rate_per_second": {"r²SCAN": 4.4, "HSE06": 3.5, "DD-PBE0": 3.2, "HISS": 2.3, "HSE06, relaxed": 3.4}, "range_in_decades": 2.1, "H's_rate_over_D's": 1.1}}}]}], "note_on_the_runs": "A run of rough relaxations has up to four, with the time of all and the steps of the longest.", "run_times": ["rough r²SCAN relaxations of a search, in our DFT code, 14 runs (166 atoms): 236 to 1,394 s each on 4 vCPUs (AMD EPYC, AMD EPYC 9755, Intel Xeon).", "rough r²SCAN bands, with their saddles and descents, in our DFT code, 79 runs (166 atoms): 212 to 6,177 s each on 4 vCPUs (AMD EPYC, AMD EPYC 9755, Intel Xeon).", "r²SCAN saddle search and single point, in our DFT code, 6 runs (166 atoms): 223 to 341 s each on 8 vCPUs (AMD EPYC, AMD EPYC 9755, Intel Xeon).", "single points in HSE06, DD-PBE0, HISS, with the search for lower states, in our DFT code, 12 runs (166 atoms): 37 to 57 s each on one H100.", "HSE06 saddle search and single point, in our DFT code, 6 runs (166 atoms): 29 to 34 s each on one H100.", "r²SCAN relaxation and single point, in our DFT code, 6 runs (166 atoms): 150 to 422 s each on 8 vCPUs (AMD EPYC, AMD EPYC 9755, Intel Xeon).", "HSE06 relaxation and single point, in our DFT code, 6 runs (166 atoms): 22 to 26 s each on one H100.", "the whole cell's rough r²SCAN force constants, by finite differences, in our DFT code, 9 runs (166 atoms): 166 to 235 s each on one H100.", "a rough r²SCAN saddle and its descents, in our DFT code (166 atoms): 556 s on 4 vCPUs (AMD EPYC 9755).", "single points in r²SCAN, HSE06, DD-PBE0, HISS, with the search for lower states, in our DFT code, 2 runs (166 atoms): 39 to 42 s each on one H100."]}